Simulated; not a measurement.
{"formula": "Rb2ReI2Br4", "space_group": "I4/m", "property": "refractive index and optical absorption", "method": {"name": "r²SCAN+rVV10 by independent particles, moved to HSE06's gap, without excitons, local fields, phonons or spin–orbit coupling", "program": "dft", "known_error": "We have no test on magnets, and in our tests on 54 other crystals with direct gaps over 1.2 eV, it missed the refractive index measured below the gap by 3% on average."}, "notes": ["In a magnet one shift for all transitions is crude, and those within an ion's own shell, which colour many such crystals, are missing. If p, d or f levels of Re and I form a band edge, spin–orbit coupling mixes them, which can brighten a weak or forbidden transition, though not one that parity forbids.", "Spin–orbit coupling, which is left out, may change the gap and this spectrum.", "The onsets share the error of HSE06's gap. In our one test on a magnet of a 4d or 5d metal HSE06's gap was about 2 eV wider than the measured one, and in 44 magnetic insulators of 3d metals it missed by 0.7 eV on average.", "The remaining notes are on the crystal's structure and ground state.", "Without a U, the gap in r²SCAN+rVV10 of a compound with moments on an open d shell can be several times too narrow.", "With spin–orbit coupling a gap in r²SCAN+rVV10 is usually too narrow, so it needn't be nearer the real one than the gap without.", "The magnetic orders were compared without spin–orbit coupling, which is strong on Re, and can change which is lowest.", "r²SCAN+rVV10 can choose the wrong magnetic order, or give one to a crystal that really has none."], "structure": {"cell": {"a": 7.528, "c": 10.949}, "sites": [["Rb", "4d", 0, 0.5, 0.25], ["Re", "2a", 0, 0, 0], ["I", "4e", 0, 0, 0.2498], ["Br", "8h", 0.2093, 0.2612, 0]], "relaxed_in": "r²SCAN+rVV10", "starting_structure": "a calculated one, made by putting other elements into a structure from the Materials Project or the Crystallography Open Database and relaxing it with the learned potential PET-OMat"}, "values": {"refractive_index_at_long_wavelengths": 2.05, "electronic_permittivity": 4.22, "refractive_index_at_589_nm": 2.19, "refractive_index_at_589_nm_by_polarisation": {"across c": 2.13, "along c": 2.3}, "birefringence_at_long_wavelengths": 0.113, "birefringence_at_589_nm": 0.169, "abbe_number": null, "onset_of_direct_absorption_at_1_per_μm_eV": 2.86, "onset_above_band_gap_eV": 0.14, "onset_of_direct_absorption_at_10_per_μm_eV": 2.9, "direct_absorption_at_589_nm_per_μm": 0, "efficiency_of_an_ideal_solar_cell_0.5_μm_thick_by_direct_absorption_percent": 6.3}, "ground_state": {"method": "r²SCAN+rVV10", "program": "dft", "energy_above_hull_meV_per_atom": 9, "magnetic_order": "antiferromagnetic"}, "notes_on_the_results": {"notes": ["Every transition is moved up by 0.88 eV, which makes the least direct gap 2.72 eV, as in HSE06. That is also its band gap.", "The transition across r²SCAN+rVV10's least direct gap is weak: its Kane energy 2|p|²/m is 0.01 eV, as a mean over polarisations (0.02 across c and 0.00 along c). That is summed over the 2 transitions within about 0.03 eV of the lowest. The first transition at that point whose mean Kane energy is 1 eV or more lies 1.70 eV higher.", "The polarisations' onsets lie close together: their spread, from where one reaches 1 per μm to where all do, is 0.01 eV.", "Up to 10 eV, the mean ε₂, smoothed by 0.1 eV, has 7 peaks, of which the lowest in energy and the most prominent are 2.6 at 3.0 eV, 2.6 at 3.5 eV, 3.6 at 4.6 eV and 5.4 at 9.1 eV.", "The mean index rises by 0.1711 from 656 to 486 nm, for an Abbe number of 7.0, which doesn't count, since the crystal absorbs at or near those wavelengths.", "Sunlight (AM1.5G) offers 3.8 mA/cm² above the band gap of 2.72 eV, of which a film 500 nm thick on a mirror, with no reflection at its front, absorbs 2.9. With only the radiative loss of a perfect absorber with that gap, a film's efficiency would be 6.3%."]}, "run_times": {"this_property": ["HSE06 single point with band energies (18 atoms, 18 k-points, bands at 7 k-points, spin-polarised): 84 s on 16 vCPUs (Intel Xeon).", "r²SCAN+rVV10 single point with independent-particle optics (18 atoms, 64 k-points, 211 bands, k·p interpolation between the k-points, spin-polarised): 98 s on 16 vCPUs (Intel Xeon).", "r²SCAN+rVV10 single point with independent-particle optics (18 atoms, 64 k-points, 1 k-point for the optics, 47 empty bands, spin-polarised): 46 s on 16 vCPUs (Intel Xeon).", "Together these used 61 vCPU-minutes."]}}